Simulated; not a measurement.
{"formula": "Ca3In2O6", "space_group": "Pmc2_1", "property": "band gap", "method": {"name": "HSE06, without phonons or spin–orbit coupling, but for the values that name the coupling", "program": "dft", "known_error": "In our tests on 31 oxides and halides of Zn, Cd, Ga, In, Ge, Sn or Sb, HSE06's gap was nearly always narrower than the measured one, by 0.55 eV on average."}, "notes": ["Coordinates of k are in the reciprocal axes of the conventional cell."], "values": {"band_gap_eV": 3.81, "gap_type": "direct", "valence_top_at": "Γ", "conduction_bottom_at": "Γ", "least_direct_gap_eV": 3.81, "band_gap_with_spin_orbit_eV": 3.82}, "structure": {"cell": {"a": 3.22, "b": 10.916, "c": 16.593}, "sites": [["Ca", "2a", 0, 0.1092, 0.0013], ["Ca", "2a", 0, 0.1312, 0.3954], ["Ca", "2a", 0, 0.3714, 0.6928], ["Ca", "2b", 0.5, 0.1533, 0.1881], ["Ca", "2b", 0.5, 0.3405, 0.903], ["Ca", "2b", 0.5, 0.3868, 0.5], ["In", "2a", 0, 0.0972, 0.7735], ["In", "2a", 0, 0.3824, 0.088], ["In", "2a", 0, 0.4002, 0.3122], ["In", "2b", 0.5, 0.1261, 0.5937], ["O", "2a", 0, 0.0018, 0.1404], ["O", "2a", 0, 0.1995, 0.8792], ["O", "2a", 0, 0.2543, 0.5589], ["O", "2a", 0, 0.2952, 0.2063], ["O", "2a", 0, 0.4684, 0.9656], ["O", "2b", 0.5, 0.0396, 0.4799], ["O", "2b", 0.5, 0.033, 0.3018], ["O", "2b", 0.5, 0.2075, 0.7137], ["O", "2b", 0.5, 0.25, 0.0509], ["O", "2b", 0.5, 0.2954, 0.3728], ["O", "2b", 0.5, 0.4691, 0.7919], ["O", "2b", 0.5, 0.4896, 0.6198]], "relaxed_in": "r²SCAN", "starting_structure": "a calculated one from the Materials Project"}, "ground_state": {"method": "r²SCAN", "program": "dft", "energy_above_hull_meV_per_atom": 30, "band_gap_eV": 2.83, "magnetic_order": "none"}, "notes_on_the_results": {"notes": ["The valence bands are as high at the zone-boundary point k = (0, 0.5, 0), to within 0.01 eV.", "The gap with spin–orbit coupling is HSE06's, plus the 0.01 eV that the coupling adds to the gap in r²SCAN on this structure."]}, "run_times": {"this_property": ["HSE06 single point with band energies (44 atoms, 24 k-points, bands at 4 k-points): 75 s on 32 vCPUs (AMD EPYC).", "r²SCAN+SOC single point with band energies (44 atoms, 20 k-points, with a search for the band edges over many further k-points): 6.2 min on 16 vCPUs (AMD EPYC).", "Together these used 2.3 vCPU-hours.", "Of these, the runs added for a study of the band edges with spin–orbit coupling (methods run: r²SCAN+SOC) used 99 vCPU-minutes.", "A calculation may also rest on runs that weren't added for it."]}}